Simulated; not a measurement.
{"formula": "Sr2ZnRhO6", "space_group": "Fm-3m", "property": "band gap", "method": {"name": "HSE06, without phonons or spin–orbit coupling", "program": "dft", "known_error": "In our one test on a magnet of a 4d or 5d metal HSE06's gap was about 2 eV wider than the measured one, and in 44 magnetic insulators of 3d metals it missed by 0.7 eV on average."}, "notes": ["Whether the gap is direct is judged in the zone of the magnetic cell, which is twice as large as the crystal's primitive cell and folds its bands.", "The remaining notes are on the crystal's structure and ground state.", "r²SCAN can choose the wrong magnetic order, or give one to a crystal that really has none."], "caution": "Some of these results are doubtful; see the notes after them.", "values": {"band_gap_eV": 0.96, "gap_type": "direct", "least_direct_gap_eV": 0.96}, "structure": {"cell": {"a": 7.885}, "sites": [["Sr", "8c", 0.25, 0.25, 0.25], ["Zn", "4a", 0, 0, 0], ["Rh", "4b", 0.5, 0.5, 0.5], ["O", "24e", 0.257, 0, 0]], "relaxed_in": "r²SCAN", "starting_structure": "a calculated one from the Open Quantum Materials Database"}, "ground_state": {"method": "r²SCAN", "program": "dft", "energy_above_hull_meV_per_atom": 0, "band_gap_eV": 0.26, "magnetic_order": "antiferromagnetic"}, "notes_on_the_results": {"notes": ["HSE06 can hold up moments and open a false gap in a compound of a 4d or 5d metal that is really a metal, as many ruthenates and molybdates are.", "The remaining notes are on the crystal's structure and ground state.", "The ground state leaves out spin–orbit coupling, which is strong on Rh, and can change or remove the moments, and with them the order and any gap."]}, "run_times": {"this_property": ["HSE06 single point with band energies, 3 runs (20 atoms, 32 k-points, spin-polarised): from 31 s to 36 s (both of those: bands at 2 k-points) on 16 vCPUs (Intel Xeon), summing to 1.7 min.", "PBEsol+U single point, 6 runs (20 atoms, 18 k-points, spin-polarised): 11 to 14 s each on 4 vCPUs (Intel Xeon), summing to 72 s.", "PBEsol+U search for the lowest filling of the orbitals (20 atoms, 18 k-points, spin-polarised, light settings): 38 s on 4 vCPUs (Intel Xeon).", "Together these used 34 vCPU-minutes."]}}